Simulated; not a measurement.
{"formula": "Pb3SnTe4", "space_group": "Pmn2_1", "property": "refractive index and optical absorption", "method": {"name": "r²SCAN with spin–orbit coupling, by independent particles, with the shift that would give HSE06's gap without the coupling, and without excitons, local fields or phonons", "program": "dft", "known_error": "In our tests it missed 15 measured gaps of compounds of Tl, Pb or Bi by 0.4 eV on average, mostly too low, and eight refractive indices were 4% too high."}, "notes": ["Each transition is smeared by 0.1 eV, which limits how well an onset is placed.", "The remaining notes are on the crystal's structure and ground state.", "The ground state's two gaps alone don't show whether spin–orbit coupling has inverted the bands.", "Without spin–orbit coupling, the gap in r²SCAN+rVV10 of a compound of Pb, Bi or Po can be far wider than the real one, as it is in PbTe and Bi₂Te₃.", "With spin–orbit coupling a gap in r²SCAN+rVV10 is usually too narrow, unless the bands are inverted, so it needn't be nearer the real one than the gap without."], "caution": "Some of these results are doubtful; see the notes after them.", "values": {"refractive_index_at_long_wavelengths": 4.2, "electronic_permittivity": 17.7, "refractive_index_at_589_nm": 3.74, "refractive_index_at_589_nm_by_polarisation": {"along a": 3.52, "along b": 3.84, "along c": 4.19}, "birefringence_at_long_wavelengths": 1.466, "birefringence_at_589_nm": 0.673, "abbe_number": null, "onset_of_direct_absorption_at_1_per_μm_eV": 0.81, "onset_above_band_gap_eV": 0.0, "onset_of_direct_absorption_at_10_per_μm_eV": 1.09, "direct_absorption_at_589_nm_per_μm": 50, "efficiency_of_an_ideal_solar_cell_0.5_μm_thick_by_direct_absorption_percent": 26.1}, "measured": ["Measured on Sn0.25Pb0.75Te (alloy, Fm-3m): electronic permittivity 38 (film, 300 K, infrared reflectivity)."], "structure": {"cell": {"a": 8.939, "b": 10.896, "c": 6.515}, "sites": [["Pb", "2a", 0, 0.1804, 0], ["Pb", "4b", 0.2262, 0.6602, 0.0023], ["Sn", "2a", 0, 0.8448, 0.514], ["Te", "2a", 0, 0.1789, 0.4941], ["Te", "2a", 0, 0.8781, 0.9784], ["Te", "4b", 0.2256, 0.6465, 0.493]], "relaxed_in": "r²SCAN+rVV10", "starting_structure": "a calculated one from the Alexandria database"}, "ground_state": {"method": "r²SCAN+rVV10", "program": "dft", "energy_above_hull_meV_per_atom": 155, "magnetic_order": "none"}, "notes_on_the_results": {"notes": ["Every transition is moved up by 0.17 eV, which without the coupling would make the least direct gap 1.19 eV, as in HSE06. The coupling narrows r²SCAN's least direct gap by 0.37 eV, to 0.64 eV, which the shift makes 0.81 eV. The band gap is taken as 0.81 eV too, since the change in r²SCAN's would leave the one in HSE06 at 0.82 eV, above that direct gap.", "The polarisations' onsets lie close together: their spread, from where one reaches 1 per μm to where all do, is 0.02 eV.", "Up to 8 eV, the mean ε₂, smoothed, has a peak of 21 at 1.8 eV.", "Light of 589 nm lies above the direct gap, so the index there is the real part of a complex one, which we haven't tested and which can change fast with the wavelength. The mean index doesn't rise from 656 nm to 486, where it is 4.06 and 3.26, so it has no Abbe number.", "Sunlight (AM1.5G) offers 53.7 mA/cm² above the band gap of 0.81 eV, of which a film 500 nm thick on a mirror, with no reflection at its front, absorbs 53.5. With only the radiative loss of a perfect absorber with that gap, a film's efficiency would be 26.1%.", "Without the coupling, by the same functional and shift, absorption would reach 1 per μm at 1.19 eV, which is 0.07 eV above its band gap of 1.12 eV; at 589 nm the absorption would be 34 per μm and the index 4.70; a film's efficiency would be 30.7%.", "The coupling could be strong enough here to have inverted the bands, which this crystal's symmetry wouldn't show. If it has, this isn't an ordinary insulator's spectrum.", "HSE06's own gap with the coupling is 0.71 eV, where this spectrum takes 0.81.", "The remaining notes are on the crystal's structure and ground state.", "Another structure of this formula, one from the Materials Project in space group P4/mmm, lies 151 meV per atom below the crystal."]}, "run_times": {"this_property": ["r²SCAN single point, 2 runs (16 atoms): 25 s (16 k-points) and 80 s (72 k-points) on 4 vCPUs (AMD EPYC).", "r²SCAN single point with band energies, 3 runs (16 atoms, 54 k-points): from 27 s (bands at 30 k-points) to 50 s (bands at 74 k-points) on 16 vCPUs (AMD EPYC), summing to 1.7 min.", "HSE06 single point with band energies (16 atoms, 36 k-points, bands at 11 k-points): 1.9 min on 32 vCPUs (AMD EPYC).", "r²SCAN+SOC single point with band energies (16 atoms, 24 k-points, with a search for the band edges over many further k-points): 54 s on 16 vCPUs (AMD EPYC).", "r²SCAN+SOC ground state and band symmetries (16 atoms, 4×4×4 k-mesh): 6.5 min on 16 vCPUs (AMD EPYC).", "r²SCAN+SOC single point with independent-particle optics (16 atoms, 64 k-points, 512-point k-mesh for the optics, 212 empty bands): 55 min on 32 vCPUs (AMD EPYC).", "r²SCAN single point with independent-particle optics (16 atoms, 64 k-points, 512-point k-mesh for the optics, 106 empty bands): 12 min on 16 vCPUs (AMD EPYC).", "r²SCAN single point with independent-particle optics (16 atoms, 48 k-points, 106 empty bands): 95 min on 4 vCPUs (AMD EPYC).", "Together these used 42 vCPU-hours."]}}